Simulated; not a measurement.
{"formula": "Y3Mo2N6", "space_group": "I4/mmm", "property": "optical response and colour of a metal", "method": {"name": "r²SCAN", "program": "dft", "known_error": "In our tests on 21 metals, its reflectance near 633 nm missed the measured one by 4 percentage points in the median, but by 19 to 28 in copper, TiN and AuAl₂, and in an earlier test by 38 in VN."}, "notes": ["The spectrum is that of independent particles, without local fields or spin–orbit coupling. The free electrons' damping isn't calculated, but taken as 0.1 eV. The transitions between bands are smeared by 0.1 eV, and their lifetimes, which would smooth peaks and dips, are left out.", "A reflectance is a flat surface's at normal incidence, and the colour is that of its mirror reflection in daylight. They and ε are means over polarisations. The film is free-standing and has that mean ε, and the sunlight is AM1.5G. The sphere is far smaller than the wavelength, and a value for a range is a mean over photon energy. The dip is the lowest clear local minimum from 390 to 750 nm, and its place is only rough.", "The lowest plasmon is taken as the first energy at which ε₁ rises through zero with an ε₂ under 2, or under 5 if that zero is sharp. The strongest peak of energy loss can lie far higher. Over 8 eV ε₁ often grazes zero, so the plasmon can be many eV wide, and another zero could have counted. Its energy hasn't been tested against measurement."], "structure": {"cell": {"a": 3.923, "c": 18.696}, "sites": [["Y", "2a", 0, 0, 0], ["Y", "4e", 0, 0, 0.1803], ["Mo", "4e", 0, 0, 0.4031], ["N", "4e", 0, 0, 0.2994], ["N", "8g", 0, 0.5, 0.0846]], "relaxed_in": "r²SCAN", "starting_structure": "a guess, made by putting other elements into a structure that a learned potential had relaxed, and scaling its cell"}, "values": {"unscreened_plasma_energy_of_free_electrons_eV": 3.95, "least_unscreened_plasma_energy_over_polarisations_eV": 1.47, "polarisation_of_plasmon_and_onset": "across c", "lowest_plasmon_eV": 13.54, "interband_onset_eV": null, "reflectance_percent": {"450 nm": 35, "550 nm": 24, "633 nm": 19, "650 nm": 19}, "permittivity_at_633_nm": {"ε1": 3.5, "ε2": 3.7}, "dip_in_reflectance": {"wavelength_nm": 630, "reflectance_percent": 19}, "interband_ε2": {"0.5 eV": 39, "0.75 eV": 26, "1 eV": 15, "1.25 eV": 6.3, "1.5 eV": 4.5, "2 eV": 3.4, "3 eV": 9.6, "5 eV": 7.4}, "colour_CIELAB": {"L*": 56, "a*": -2, "b*": -15, "C*": 15}, "sunlight_absorbed_by_an_opaque_piece_percent": 54, "daylight_through_a_10_nm_film_percent": 63, "width_of_hyperbolic_range_eV": 0.0, "absorption_of_a_small_sphere_in_water_um2_per_um3": {"400 to 700 nm": 11, "700 to 1350 nm": 17}, "mean_interband_ε2_from_800_to_2500_nm": 16}, "ground_state": {"method": "r²SCAN", "program": "dft", "energy_above_hull_meV_per_atom": 127, "magnetic_order": "none"}, "notes_on_the_results": {"notes": ["The free electrons' plasma energy is 3.95 eV (4.7 across c and 1.5 along c). The plasmon is given for light polarised across c, where the crystal conducts best. That polarisation's ε₁ first rises through zero at 1.63 eV, but with an ε₂ of 3.5 that is too damped to count as a plasmon. With such a loss a zero counts only if its width is under a fifth of its energy, and this one's width is 0.47 eV. The lowest zero that is sharp, or has little loss, is the plasmon at 13.54 eV.", "Up to 8 eV, the mean ε₂ of the transitions between bands has local peaks of 12 at 3.9 eV and 8.4 at 5.7 eV. For light polarised across c, the ε₂ of the transitions between bands is already over 1 at 0.3 eV, the lowest energy that is looked at, so no onset is given. A clear window, in which it stays under 1 just above the plasmon, is looked for only where the plasmon lies under 5 eV.", "At 633 nm, depending on the polarisation, it reflects 18% across c and 21% along c, a contrast of 4 points by the unrounded values.", "Between 0.5 and 5 eV, a small sphere of it in water absorbs with its most prominent peak at 1.46 eV, where its cross-section for each volume is 38 μm² per μm³ and ε is −3.2 + 3.2i. By 5 eV that cross-section has risen further, to 55. The sphere's plasmon needs ε₁ near −3.5 and a small ε₂.", "From 6.10 eV to 7.88 eV, ε₁ is negative for one polarisation and positive for another, and that is the widest of several such stretches. But to count as hyperbolic it has to be larger in size than ε₂ in both, and no such range is 0.05 eV wide. Within that stretch it comes nearest at 6.50 eV, where ε is 2.2 + 5.7i across c and −3.0 + 8.0i along c."]}, "run_times": {"this_property": ["r²SCAN single point with independent-particle optics (11 atoms, 512 k-points, 71 empty bands): 32 min on 4 vCPUs (AMD EPYC)."]}}